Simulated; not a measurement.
{"film": "amorphous In–Ga–Zn oxide (In:Ga:Zn = 3:2:1)", "defect": "one added H", "method": "Plane-wave PAW DFT in VASP 6.6.1, with the potentials In_d, Ga_d_GW, Zn, O and H, at 450 eV, in a periodic amorphous cell of about 72 metal atoms, made self-consistent at the one k-point (¼, ¼, ¼). Each run begins with a rough one in PBEsol, which in a charged cell gives a BRMIX warning, as it starts from neutral atoms. Every run is a single point at a structure that r²SCAN relaxed in our DFT code, in a cell that a learned potential had quenched. A defect's structure is a minimum from a search about one site. It needn't be the lowest there, nor its charge the stable one. The cell has one defect for about 100 O, and a uniform background cancels any charge. Its O are matched to the perfect film's by the least movement, which also names any vacant site, and a distance from the defect is from the nearest of that site and its H. r²SCAN and LAK are meta-GGAs, and HSE06 is a screened hybrid. A quadrupole coupling, as NMR sees it, is C_Q = eQV_zz/h, where V_zz is the largest principal value in size of the electric field gradient at the nucleus, with the atoms at rest and no spin. η is that tensor's asymmetry, from 0 to 1, and near 1 the sign of C_Q means little. Q is 2.85783 for ²H, −25.58 for ¹⁷O, 772 for ¹¹⁵In, 107 for ⁷¹Ga and 122 for ⁶⁷Zn, in mb (Pyykkö, Mol. Phys. 116, 1328, 2018), the last good to 8%. The cores are frozen, so their polarisation is left out. The atoms described are any H, any hydroxyl's O, the nearest metal to any H on metal and, where electrons are trapped, the nearby metal or pair of metals whose spheres gain most s electrons in r²SCAN. Beside an H, those must also match the metals that hold the electrons in our DFT code. If that leaves no O or no metal, the most changed one is added, which is that within 4 Å whose 1s level the defect moves most, up or down. In, Ga and Zn count as bonded to O within 2.65, 2.35 and 2.5 Å, and to H within 2.45, 2.2 and 2.25, and H to O within 1.3.", "film's_making": "The film is modelled by 8 cubic, periodic and stoichiometric cells of 174 atoms, with no surface and no hydrogen of their own. A learned potential cooled each from a melt, at 10 K/ps from 1,900 to 700 K, at no pressure. r²SCAN relaxed the cells to zero pressure, though a cube keeps a shear stress of about 1 GPa, and aged them: it put a vacancy (neutral, and +2) or a proton at each O, or a hydride beside each metal atom, relaxed, undid that and relaxed again, and kept any form that was over 0.04 eV lower with no O–O or metal–metal bond. A wider search can still find lower ones. A sputtered or ALD film isn't made so, and its structure may differ.", "known_errors": "Against PySCF's r²SCAN with all electrons in 11 small molecules, the gradients at In, Ga and Zn were on average 10 to 12% too small with the usual potentials, and 2 to 4% with semicore ones, which free the next s and p shells. With either they were about 4% too small at O, and 3% too large at H. In four cells of amorphous InGaZnO₄, semicore potentials raised In's by 10%, Ga's by 9% and Zn's by 4%. No value here is corrected for that. In five defects' cells with the usual potentials, a cutoff of 600 eV or four k-points moved an element's in r²SCAN by under 1% on average. No larger cell was tried, and no second code has repeated a film.", "lab_check": "Against seven measured couplings of Zn, Ga and O in crystalline oxides and hydroxides, r²SCAN's median miss was 20%, which misses our bar of 15%, LAK's 20% and HSE06's 18%. r²SCAN's were 20 to 26% too small at three Ga, 43% at the one Zn, and up to 17% too large at three O. With semicore potentials, which we tried afterwards, its median miss was 18%. We found none at In or H, or in a film.", "series": "Quadrupole couplings: added H atoms in amorphous In–Ga–Zn oxide (In:Ga:Zn = 3:2:1)", "cell": {"name": "cell 2, site 170", "atoms_with_no_defect": "In36 Ga24 Zn12 O102", "side_Å": 13.08, "film's_density_g/cm³": 6.15}, "charge": "−1", "hydrogen_is": "H on metal", "atoms_within_4_Å_of_the_defect_or_described_below,_by_their_numbers_in_this_cell,_xyz_in_Å": "H 174: 0.00 0.00 0.00; Ga 52: 0.30 0.51 1.45; O 164: -0.44 -2.38 0.19; In 25: -1.02 -1.50 -1.71; O 112: 0.27 2.56 0.40; O 97: -0.64 0.55 -2.49; O 107: -2.27 1.31 -0.24; In 33: 0.45 2.08 -1.61; O 75: -0.14 -0.98 2.60; O 162: 2.13 0.53 1.81; O 168: 2.31 1.10 -1.41; O 166: -0.83 1.67 2.47; Ga 49: 1.30 -2.91 0.36; O 77: 2.69 -1.84 -0.30; Ga 47: -1.62 2.72 0.96; O 170: 0.80 -1.78 -2.83; In 28: 2.52 -0.84 -2.24; In 0: -1.59 -2.37 2.08; In 14: -3.67 -0.19 0.24; O 78: -3.14 -1.38 -1.37; O 147: -3.06 -0.57 2.24", "about_this_form": ["This form came from a search for H on metal, which usually isn't the lowest at this charge: in r²SCAN a hydroxyl beside a metal–metal bond is often lower.", "The film doesn't go back once this defect is undone, so its changes include a lasting rearrangement."], "nuclei": [{"nucleus": "²H of atom 174", "is": "an H on metal", "neighbours_(and_how_many_O_each_metal_has)": "Ga at 1.56 Å (4 O); nearest O at 2.43 and 2.60 Å", "C_Q_MHz": {"r²SCAN": 0.081, "LAK": 0.084, "HSE06": 0.082}, "η": {"r²SCAN": 0.1, "LAK": 0.1, "HSE06": 0.09}}, {"nucleus": "¹⁷O of atom 164", "is": "the most changed O within 4 Å", "neighbours_(and_how_many_O_each_metal_has)": "Ga at 1.83 Å (4 O), In at 2.18 Å (5 O), In at 2.21 Å (5 O)", "from_the_defect_Å": 2.43, "in_the_perfect_film": "Ga at 1.90 Å (4 O), Ga at 1.90 Å (4 O), In at 2.21 Å (6 O)", "moved_from_there_Å": 1.16, "in_the_perfect_film_in_r²SCAN": {"C_Q_MHz": 6.16, "η": 0.33}, "C_Q_MHz": {"r²SCAN": 6.87, "LAK": 6.52, "HSE06": 7.07}, "η": {"r²SCAN": 0.29, "LAK": 0.3, "HSE06": 0.27}}, {"nucleus": "⁷¹Ga of atom 52", "is": "the nearest metal to an H on metal", "neighbours": "O at 1.87, 1.91, 1.93 and 2.31 Å; H at 1.56 Å; nearest metal Ga at 2.97 Å", "from_the_defect_Å": 1.56, "in_the_perfect_film": "O at 1.84, 1.85, 1.87 and 1.90 Å; nearest metal Ga at 3.05 Å", "moved_from_there_Å": 0.59, "in_the_perfect_film_in_r²SCAN": {"C_Q_MHz": 18.8, "η": 0.55}, "C_Q_MHz": {"r²SCAN": -20.7, "LAK": -20.7, "HSE06": -21.1}, "η": {"r²SCAN": 0.83, "LAK": 0.84, "HSE06": 0.83}}], "other_atoms_within_4_Å": {"columns": "the atom (and its neighbours), its distance from the defect in Å, C_Q in MHz in the perfect film in r²SCAN, the same here in r²SCAN, LAK and HSE06, and η here in r²SCAN", "rows": ["In 25 (5 O, was 6 O) 2.49 158 176 175 182 0.24", "O 112 (InGa2Zn, was InGaZn) 2.60 4.47 2.72 2.58 2.86 0.33", "O 97 (In2Ga) 2.63 6.45 6.53 6.18 6.75 0.30", "O 107 (InGa2) 2.63 3.49 4.77 4.55 4.90 0.46", "In 33 (4 O) 2.67 241 208 206 221 0.95", "O 75 (InGa2) 2.78 5.00 5.02 4.67 5.21 0.37", "O 162 (In2Ga) 2.84 4.20 3.52 3.26 3.76 0.28", "O 168 (In3) 2.92 6.16 6.18 5.80 6.40 0.34", "O 166 (InGa3, was InGa2) 3.09 -4.62 -2.89 -2.73 -3.04 0.20", "Ga 49 (4 O) 3.21 10.7 -18.1 -18.0 -19.0 0.58", "O 77 (In3Ga) 3.27 2.26 2.01 -1.91 2.12 0.96", "Ga 47 (6 O) 3.31 -6.8 9.8 9.8 10.1 0.66", "O 170 (In2Ga) 3.44 5.12 5.36 4.98 5.60 0.42", "In 28 (5 O) 3.48 -194 -190 -186 -199 0.81", "In 0 (5 O, was 4 O) 3.53 -341 414 411 439 0.85", "In 14 (5 O) 3.69 82 77 77 82 0.41", "O 78 (In3Zn) 3.70 1.76 1.75 1.67 1.89 0.64", "O 147 (In3Ga) 3.84 2.27 -2.34 -2.26 -2.39 0.59"]}, "run_times": ["r²SCAN ground state, with core levels and field gradients, in VASP, 2 runs (174 to 175 atoms): 571 to 671 s each on 16 vCPUs (Intel Xeon).", "LAK ground state, with core levels and field gradients, in VASP (175 atoms): 2,223 s on 16 vCPUs (AMD EPYC).", "HSE06 ground state, with core levels and field gradients, in VASP (175 atoms): 2,816 s on 16 vCPUs (AMD EPYC)."]}